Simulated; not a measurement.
{"formula": "NaCeVF6", "space_group": "P-31c", "property": "refractive index and optical absorption", "method": {"name": "r²SCAN+U by independent particles, moved to HSE06's gap, without excitons, local fields, phonons or spin–orbit coupling", "program": "dft", "known_error": "We have no test on magnets, and in our tests on 54 other crystals with direct gaps over 1.2 eV, it missed the refractive index measured below the gap by 3% on average."}, "notes": ["Spin–orbit coupling, which is left out, splits a partly filled f shell, and may change the gap and this spectrum markedly.", "The onsets share the error of HSE06's gap. In our tests on 44 magnetic insulators of 3d metals, HSE06 missed the measured gap, mostly an edge of absorption, by 0.7 eV on average, and was usually too wide.", "Coordinates of k are in the reciprocal axes of the conventional cell.", "The remaining notes are on the crystal's structure and ground state.", "In our tests on five chlorides and bromides, the gap in r²SCAN with a U was up to 1.5 eV too narrow. We have tested no fluoride, whose gap may be several eV too narrow.", "r²SCAN+U can choose the wrong magnetic order, or give one to a crystal that really has none."], "caution": "Some of these results are doubtful; see the notes after them.", "values": {"refractive_index_at_long_wavelengths": 1.51, "electronic_permittivity": 2.27, "refractive_index_at_589_nm": 1.53, "refractive_index_at_589_nm_by_polarisation": {"across c": 1.55, "along c": 1.47}, "birefringence_at_long_wavelengths": 0.072, "birefringence_at_589_nm": 0.086, "abbe_number": 30, "onset_of_direct_absorption_at_1_per_μm_eV": 3.72, "onset_above_band_gap_eV": 0.02, "onset_of_direct_absorption_at_10_per_μm_eV": 3.72, "direct_absorption_at_589_nm_per_μm": 0, "efficiency_of_an_ideal_solar_cell_0.5_μm_thick_by_direct_absorption_percent": 0.4}, "structure": {"cell": {"a": 5.869, "c": 8.825}, "sites": [["Na", "2b", 0, 0, 0], ["Ce", "2c", "1/3", "2/3", 0.25], ["V", "2d", "2/3", "1/3", 0.25], ["F", "12i", 0.0314, 0.3611, 0.6281]], "relaxed_in": "r²SCAN+U (U = 1 eV on Ce and 1 eV on V)", "starting_structure": "a calculated one from the Alexandria database"}, "ground_state": {"method": "r²SCAN+U", "program": "dft", "energy_above_hull_meV_per_atom": 113, "magnetic_order": "antiferromagnetic", "kind_of_order_is_decided_in_this_method": false}, "notes_on_the_results": {"notes": ["Every transition is moved up by 1.89 eV, which makes the least direct gap 3.72 eV, as in HSE06. The band gap in HSE06 is 3.69 eV, and without phonons nothing is absorbed between the two.", "The transition across r²SCAN+U's least direct gap, at a point near k = (0.21, 0.18, 0.49), is weak: its Kane energy 2|p|²/m is 0.03 eV, as a mean over polarisations (0.04 across c and 0.00 along c). That is summed over the 2 transitions within about 0.03 eV of the lowest. No transition at that point up to 3.0 eV higher has a mean Kane energy of 1 eV. But absorption is strong just above that gap, so the transition across the least direct gap doesn't describe the edge.", "Some polarisation reaches 1 per μm at 3.72 eV, and each has done so by 4.72 eV. But they don't all reach it at once until 5.38 eV. By axis, it is first reached at 3.72 eV across c and 4.71 eV along c.", "Up to 11 eV, the mean ε₂, smoothed by 0.1 eV, has peaks of 0.19 at 4.3 eV and 0.59 at 5.8 eV.", "The shift exceeds the gap that it corrects, so the strength of the absorption near the edge is uncertain. Where that absorption is strong, the index is uncertain too, even at long wavelengths. In a magnet one shift for all transitions is crude, and those within an ion's own shell, which colour many such crystals, are missing. r²SCAN+U misplaces the f levels of Ce, so the transitions from or to them are unreliable.", "The remaining notes are on the crystal's structure and ground state.", "The magnetic order is undecided, since the lowest states are too close to rank with confidence."]}, "run_times": {"this_property": ["HSE06 single point with band energies (18 atoms, 24 k-points, bands at 2 k-points, spin-polarised): 3.1 min on 16 vCPUs (Intel Xeon).", "r²SCAN+U single point with independent-particle optics, 2 runs (18 atoms, 245 k-points, spin-polarised): 72 s (1 k-point for the optics, 61 empty bands) and 9.4 min (90 empty bands, k·p interpolation between the k-points) on 16 vCPUs (Intel Xeon).", "Together these used 3.7 vCPU-hours."]}}